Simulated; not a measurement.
{"material": "amorphous ZrO₂", "defect": "Ge in place of Zr", "method": "These results are calculated by density functional theory, in the hybrid HSE06 unless a key names another functional. The film is modelled by 6 periodic cells, with no surface, which were chosen from 12 for a low energy and a wide gap. First the learned potential PET-MAD-S 1.6 quenched them from the melt at about 70 K/ps, with springs to keep hot anions from pairing. r²SCAN then aged each by keeping whichever of over 100 local disturbances lowered it, and r²SCAN+rVV10 relaxed it to zero stress. Plain r²SCAN then relaxed its atoms once more. Each site is a random Zr atom of a cell. The film only relaxes about the defect, and isn't melted or annealed with it, so an impurity that was there during growth may be bonded otherwise. Our plane-wave PAW DFT code relaxed each charge at fixed volume and spin, first in r²SCAN (500 eV) from distorted starts and from the neighbouring charges' structures, and then in HSE06 (450 eV) from the best of those, at Γ. Spin–orbit coupling and zero-point motion are left out. Charged cells have Kumagai and Oba's correction, and vertical levels that of Gake et al., both in our own code, with the film's dielectric constants from perturbation theory in r²SCAN, at Γ in one to three of its cells.", "known_error": "In our tests, mostly on vacancies, H and main-group guests in oxides and nitrides, a site's thermodynamic level in HSE06 moved by 0.05 eV in VASP at the same structures (root mean square), by 0.2 in a cell four times as large, and by 0.2 with 60% more starts, which moved a mean of six sites by 0.1. Most hardly moved, and a few by 1 eV or more. Those starts moved HSE06's vertical levels by 0.4 eV, and formation energies in both HSE06 and r²SCAN by 0.2, apart from two sites in Si₃N₄. Where we compared them, HSE06's gaps of such cells lay from about 1.5 eV under measured ones (SiO₂ and AlN) to about 1 over (Nb₂O₅), so whether a level near an edge is in a real film's gap isn't settled.", "check_against_measurements": "In HSE06, eleven vertical levels in amorphous oxides were 0.9 eV from measured absorption, photoemission and detrapping energies (root mean square), which misses our bar of 0.6, though an absorption also has the attraction that these leave out. The error in a change was 1.2 eV, against 2.1 for predicting none. HSE06's thermodynamic levels in two silicate glasses failed against redox potentials in melts: under 80% of pairs were in order, and changes were worse than predicting none. A melt compensates each charge and these cells don't, and the errors follow the defect's charge, by about 1 eV for each unit.", "definitions": "A level is the Fermi level at which two relaxed charges are equal in energy, whatever barrier lies between them. A vertical level keeps the atoms of its first charge, and has no attraction between electron and hole. Each method's edges are its own highest filled and lowest empty levels of the same cell with nothing added. They can be tail states, and they and the film's own traps can lie on the miscoordinated atoms that a fast quench leaves. U is the level at which a charge gains an electron less that at which it loses one. It is given only at sites where every carrier is on or beside the defect, and the spin on the Ge changes in both steps with no bond between anions made or broken, so its mean needn't be the difference of the mean levels. A carrier counts as spread if under about half of it lies in a sphere of 15 atoms' volume. So small a cell can't hold a shallow, hydrogen-like state. A state with no unpaired electron is spin-restricted. Each method has its own state of each charge, which is the lowest that it found, except that one with a spread carrier has to be 0.7 eV lower to count, and one with a carrier trapped elsewhere 0.5 eV. Charges that weren't tried can be lower, as the film itself can trap further carriers. A bond is any contact within 0.45 Å of the covalent radii's sum that no third atom bridges at over 80°. Formation energies have the Fermi level at the method's own valence edge, and exchange atoms with Ge and ω-Zr. They leave out what the glass itself gained, where undoing the defect shows a gain. If the Ge held all the change, its formal valence would be the charge plus 4.", "charges_tried": ["+1", "0", "−1", "−2"], "sites": 6, "levels": [{"charges": "+1/0", "above_valence_edge_in_hse06_ev": {"mean": 0.91, "standard_deviation": 0.12, "sites": 6}, "below_conduction_edge_in_hse06_ev": {"mean": 4.3, "standard_deviation": 0.12, "sites": 6}, "above_valence_edge_by_site_in_hse06_ev": [0.99, 0.99, 0.68, 0.88, 0.99, 0.94], "above_valence_edge_where_all_carriers_are_on_or_beside_the_defect_in_hse06_ev": {"mean": 0.85, "standard_deviation": 0.15, "sites": 3}, "above_valence_edge_in_r2scan_ev": {"mean": 0.25, "standard_deviation": 0.13, "sites": 6}, "notes_on_hse06": ["At 3 of the 6 sites a carrier lies mainly on the film's atoms beyond the defect's first neighbours at charge +1, in a trap that the film has anyway or that the defect made.", "At 3 of the 6 sites the spin changes on the atoms beside the Ge, and hardly on the Ge itself."]}, {"charges": "0/−1", "above_valence_edge_in_hse06_ev": {"mean": 4.4, "standard_deviation": 0.18, "sites": 6}, "below_conduction_edge_in_hse06_ev": {"mean": 0.81, "standard_deviation": 0.28, "sites": 6}, "above_valence_edge_by_site_in_hse06_ev": [4.37, 4.44, 4.23, 4.73, 4.32, 4.27], "above_valence_edge_in_r2scan_ev": {"mean": 3.5, "standard_deviation": 0.24, "sites": 6}}, {"charges": "−1/−2", "above_valence_edge_in_hse06_ev": {"mean": 2.81, "standard_deviation": 0.45, "sites": 6}, "below_conduction_edge_in_hse06_ev": {"mean": 2.4, "standard_deviation": 0.52, "sites": 6}, "above_valence_edge_by_site_in_hse06_ev": [2.76, 2.73, 2.23, 3.45, 2.48, 3.21], "above_valence_edge_in_r2scan_ev": {"mean": 2.04, "standard_deviation": 0.41, "sites": 6}}, {"charges": "0/−2", "above_valence_edge_in_hse06_ev": {"mean": 3.6, "standard_deviation": 0.3, "sites": 6}, "below_conduction_edge_in_hse06_ev": {"mean": 1.61, "standard_deviation": 0.38, "sites": 6}, "above_valence_edge_by_site_in_hse06_ev": [3.57, 3.59, 3.23, 4.09, 3.4, 3.74], "above_valence_edge_in_r2scan_ev": {"mean": 2.77, "standard_deviation": 0.3, "sites": 6}}], "vertical_levels": [{"from_charge": "+1", "to_charge": "0", "above_valence_edge_in_hse06_ev": {"mean": 2.48, "standard_deviation": 0.02, "sites": 3}, "below_conduction_edge_in_hse06_ev": {"mean": 2.65, "standard_deviation": 0.16, "sites": 3}, "above_valence_edge_by_site_in_hse06_ev": [null, null, 2.46, 2.5, 2.48, null], "notes_on_hse06": ["At 3 of the 6 sites there is no value, as a carrier lay away from the defect, the orbital nearest the gap wasn't the defect's, the changed state wasn't found on it, or a calculation failed. The mean leaves such sites out."]}, {"from_charge": "−1", "to_charge": "0", "above_valence_edge_in_hse06_ev": {"mean": 1.71, "standard_deviation": 0.75, "sites": 6}, "below_conduction_edge_in_hse06_ev": {"mean": 3.49, "standard_deviation": 0.82, "sites": 6}, "above_valence_edge_by_site_in_hse06_ev": [1.48, 1.85, 0.87, 2.79, 0.98, 2.31]}, {"from_charge": "−1", "to_charge": "−2", "above_valence_edge_in_hse06_ev": {"mean": 4.35, "standard_deviation": 0.5, "sites": 6}, "below_conduction_edge_in_hse06_ev": {"mean": 0.86, "standard_deviation": 0.55, "sites": 6}, "above_valence_edge_by_site_in_hse06_ev": [4.22, 4.47, 3.67, 4.94, 3.96, 4.85]}, {"from_charge": "−2", "to_charge": "−1", "above_valence_edge_in_hse06_ev": {"mean": 1.37, "standard_deviation": 0.27, "sites": 6}, "below_conduction_edge_in_hse06_ev": {"mean": 3.83, "standard_deviation": 0.34, "sites": 6}, "above_valence_edge_by_site_in_hse06_ev": [1.37, 1.23, 1.08, 1.69, 1.17, 1.7]}], "u_by_charge_in_hse06_ev": {"−1": {"mean": -1.58, "standard_deviation": 0.35, "sites": 6}}, "states_in_hse06": [{"charge": "+1", "sites_by_where_its_carriers_lie": {"some trapped elsewhere in the film": 3, "on or beside the defect": 3}, "sites_where_it_is_the_lowest_of_the_charges_tried_somewhere_in_the_gap": 6, "sites_by_unpaired_electrons": {"1": 6}, "sites_by_element_with_most_spin": {"O": 6}, "the_guests_spin_and_bonds_are_of": "the 3 of these sites with no carrier elsewhere", "spin_on_the_added_Ge_where_the_state_has_unpaired_electrons": {"mean": -0.01, "standard_deviation": 0.0, "sites": 3}, "bonds_of_the_added_Ge": {"O": {"mean_number": 5.3, "mean_length_angstrom": 1.87}}, "formation_energy_in_r2scan_ev": {"mean": 6.01, "standard_deviation": 0.11, "sites": 6}}, {"charge": "0", "sites_where_it_is_the_lowest_of_the_charges_tried_somewhere_in_the_gap": 6, "sites_by_unpaired_electrons": {"0": 6}, "bonds_of_the_added_Ge": {"O": {"mean_number": 5.3, "mean_length_angstrom": 1.88}}, "formation_energy_in_r2scan_ev": {"mean": 6.26, "standard_deviation": 0.15, "sites": 6}}, {"charge": "−1", "sites_by_where_its_carriers_lie": {"on or beside the defect": 6}, "sites_where_it_is_the_lowest_of_the_charges_tried_somewhere_in_the_gap": 0, "sites_by_unpaired_electrons": {"1": 6}, "sites_by_element_with_most_spin": {"Ge": 6}, "spin_on_the_added_Ge_where_the_state_has_unpaired_electrons": {"mean": 0.47, "standard_deviation": 0.04, "sites": 6}, "bonds_of_the_added_Ge": {"O": {"mean_number": 3.8, "mean_length_angstrom": 1.91}}, "formation_energy_in_r2scan_ev": {"mean": 9.76, "standard_deviation": 0.32, "sites": 6}}, {"charge": "−2", "sites_by_where_its_carriers_lie": {"on or beside the defect": 6}, "sites_where_it_is_the_lowest_of_the_charges_tried_somewhere_in_the_gap": 6, "sites_by_unpaired_electrons": {"0": 6}, "bonds_of_the_added_Ge": {"O": {"mean_number": 3.2, "mean_length_angstrom": 1.96}, "Zr": {"mean_number": 0.3, "mean_length_angstrom": 3.09}}, "formation_energy_in_r2scan_ev": {"mean": 11.81, "standard_deviation": 0.7, "sites": 6}}], "film": {"cells": 6, "atoms_in_a_cell": {"O": 72, "Zr": 36}, "atoms_of_all_its_cells_by_number_of_bonds_in_r2scan": {"O": {"2": 12, "3": 262, "4": 156, "5": 2}, "Zr": {"5": 6, "6": 79, "7": 109, "8": 21, "9": 1}}, "density_in_r2scan_rvv10_g_per_cm3": 5.51, "static_dielectric_constant_in_r2scan": 21.55, "electronic_dielectric_constant_in_r2scan": 4.72, "gap_in_hse06_ev": 5.21, "gap_in_r2scan_ev": 4.05, "cells_found_to_trap_one_hole_stably_with_nothing_added_in_hse06": "6 of 6", "level_of_that_hole_above_valence_edge_in_hse06_ev": {"mean": 0.97, "standard_deviation": 0.06, "sites": 6}, "cells_found_to_trap_one_electron_stably_with_nothing_added_in_hse06": "6 of 6", "level_of_that_electron_above_valence_edge_in_hse06_ev": {"mean": 4.61, "standard_deviation": 0.12, "sites": 6}}, "run_times": ["a batch of r²SCAN relaxations in our DFT code, 115 runs (108 atoms): 10 to 491 s each on 16 vCPUs (AMD EPYC).", "a batch of HSE06 relaxations in our DFT code, 37 runs (108 atoms): 42 to 1,240 s each on 16 vCPUs (AMD EPYC).", "a batch of HSE06 single points in our DFT code, 6 runs (108 atoms): 155 to 306 s each on 16 vCPUs (AMD EPYC)."]}